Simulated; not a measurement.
{"formula": "SrCl2", "space_group": "Fm-3m", "property": "the cohesive energy, and the share of it that comes from correlation", "method": {"name": "AFQMC on cohesion, starting from the crystal as relaxed in r²SCAN+rVV10", "program": "Our DFT code; VASP 6.6.1", "as_run": ["Our DFT code calculated the energy by auxiliary-field quantum Monte Carlo (AFQMC) for the structure that r²SCAN+rVV10 relaxed, in a supercell of 6 atoms at one k-point, with a basis made from PBEsol's orbitals. VASP carried it to the infinite crystal by the random-phase approximation (RPA) on Hartree–Fock orbitals."], "by_quantity": ["cohesive energy: AFQMC"], "in_general": "Auxiliary-field quantum Monte Carlo (AFQMC), without a constraint, in a supercell of up to 168 electrons, carried to the infinite crystal by Hartree–Fock and the random-phase approximation (RPA). It leaves out vibrations and spin–orbit coupling. Our DFT code does the random walk, with harder atomic datasets than a ground state's, at their own cutoff. VASP gives Hartree–Fock and the RPA. Our own scripts choose the supercells, extrapolate in the basis and the k-mesh, and add the parts.", "caveats": ["The error is judged from tests against measurements, the walk's noise and the supercell's shape."]}, "notes": ["Our DFT code calculated the energy by auxiliary-field quantum Monte Carlo (AFQMC) for the structure that r²SCAN+rVV10 relaxed, in a supercell of 6 atoms at one k-point, with a basis made from PBEsol's orbitals. VASP carried it to the infinite crystal by the random-phase approximation (RPA) on Hartree–Fock orbitals.", "The error is judged from tests against measurements, the walk's noise and the supercell's shape. Much of it cancels between two forms of one formula, whose corrections have differed by about 0.02 eV per atom in our runs. The walk had 143 orbitals, and was carried to a complete basis by walking with more for each electron in a cell of 3 atoms."], "caution": "Some of these results are doubtful; see the notes after them.", "structure": {"cell": {"a": 6.95}, "sites": [["Sr", "4a", 0, 0, 0], ["Cl", "8c", 0.25, 0.25, 0.25]], "relaxed_in": "r²SCAN+rVV10", "starting_structure": "a measured one from the Crystallography Open Database"}, "values": {"cohesive_energy_by_AFQMC_in_eV_per_atom": 4.34, "correction_by_AFQMC_to_the_cohesive_energy_in_eV_per_atom": -0.11, "share_of_the_cohesive_energy_that_comes_from_correlation_in_%": 22}, "notes_on_the_results": {"notes": ["Cohesive energy by AFQMC: 4.34 ± 0.08 eV per atom, from free atoms that are calculated in the same way, without zero-point motion.", "r²SCAN+rVV10 itself gives 4.45 eV per atom, so the correction by AFQMC is −0.11 ± 0.08.", "That correction is under twice its error, so it doesn't quite settle whether the two methods disagree.", "On the same structure, Hartree–Fock gives 3.40 eV per atom, and with the RPA's correlation on its orbitals it gives 4.21. The walk adds 0.13 to that, since the RPA overstates the free atoms' correlation more than the crystal's. So correlation gives 22 ± 1% of the cohesive energy."], "on_the_method": {"uncertainty_of_the_calculation": {"cohesive energy": "0.08 eV per atom"}}}, "run_times": {"this_calculation": ["Our DFT code, PBEsol ground state (3 atoms, 36 k-points): 1 s on 4 vCPUs (Intel Xeon).", "Our DFT code, free-projection AFQMC energy with its PBEsol orbitals, 4 runs (1 k-point): from 61 s (3 atoms, 22 correlated electrons, 72 orbitals, statistical error of 1.0 meV per atom) to 15 min (3 atoms, 22 correlated electrons, 253 orbitals, statistical error of 1.4 meV per atom) on 16 vCPUs (Intel Xeon), summing to 23 min."]}}